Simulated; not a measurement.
{"formula": "GaSe", "space_group": "C2/m", "property": "point defect", "of": {"defect": "Sb on Se's site", "site": ["Se", "4i", 0.3438, 0, 0.3202]}, "method": {"name": "r²SCAN+rVV10 supercell at one k-point, searched from several starting structures in PBEsol, corrected for its size, and set against HSE06's band edges", "program": "VASP 6.6.1, with our DFT code for the band edges and the permittivity, and pydefect 0.10.1 for the correction", "known_error": "Twenty-four acceptors' levels were 0.26 eV from measured ones on average, and mostly too deep; formation energies were 0.5 eV off for Schottky and Frenkel pairs, nearly all in halides, and a like calculation of neutral oxygen vacancies was 0.8 eV off."}, "notes": ["Only the nearest neighbours are listed, so longer bonds may be left out.", "The remaining notes are on the crystal's structure and ground state.", "The gap in r²SCAN+rVV10 is typically 20 to 30% too narrow, by our tests."], "caution": "Some of these results are doubtful; see the notes after them.", "structure": {"cell": {"a": 16.601, "b": 3.757, "c": 9.818, "beta": 104.74}, "sites": [["Ga", "4i", 0.0665, 0, 0.0876], ["Ga", "4i", 0.2539, 0, 0.699], ["Ga", "4i", 0.3623, 0, 0.5754], ["Se", "4i", 0.0441, 0, 0.3296], ["Se", "4i", 0.3438, 0, 0.3202], ["Se", "4i", 0.3423, 0, 0.9418]], "relaxed_in": "r²SCAN+rVV10", "starting_structure": "a calculated one from the Alexandria database"}, "values": {"host_band_gap_eV": 2.15, "stable_charges": [0, -1], "further_charges_may_be_stable": true, "transition_levels": [{"charges": "0/-1", "above_valence_band_eV": 0.54, "below_conduction_band_eV": 1.62}], "formation_energy_with_fermi_level_at_valence_band_top_eV": {"0": 1.15, "-1": 1.69}, "formation_energy_with_fermi_level_in_mid_gap_eV": 0.61, "growth_for_these_energies": {"favours_the_defect": "most", "chemical_potentials_from_elements_at_0_K_eV": {"Sb": -0.41, "Se": -1.32}, "in_equilibrium_with": ["solid GaSb from the Materials Project"]}, "unpaired_electrons": {"0": 1, "-1": 0}, "capture_of_a_carrier": {"charge_before": 0, "captures": "electron", "zero_phonon_line_eV": 1.62, "relaxation_energy_eV": 0.31, "mean_phonon_energy_meV": 19, "huang_rhys_factor": 16.6, "classical_barrier_to_nonradiative_capture_eV": 1.4, "emission_peak_if_radiative_eV": 1.31, "emission_width_at_300_K_eV": 0.3}}, "ground_state": {"method": "r²SCAN+rVV10", "program": "our DFT code", "energy_above_hull_meV_per_atom": 17, "magnetic_order": "none"}, "notes_on_the_results": {"notes": ["Charges from +1 to −1 were calculated, in a supercell of 48 atoms whose images lie 10.0 Å apart. There, at one mean-value k-point, away from Γ, VASP relaxed eleven defect structures with PBEsol, and then, with r²SCAN+rVV10, the best at each charge that the defect held. A relaxation stops, often at its first step in the second functional, once it is predicted to gain under 4 meV more in the first or 8 meV in the second, and that gain is counted. One that runs out of steps may have up to 50 meV left. The size correction (after Kumagai and Oba) uses a static permittivity of 6.2 to 11.2 by axis. Of three sites it is on the one that is lowest at a charge of −1, by 0.08 and 0.12 eV in PBEsol. Its other charges were started only there, and on another site its levels may differ.", "Aligned by the mean electrostatic potential, HSE06's valence-band top lies 0.21 eV below r²SCAN+rVV10's, and its conduction-band bottom 0.27 eV above r²SCAN+rVV10's, whose gap is 1.68 eV with the supercell's settings. Unless it is said below, a deep level stays put while those edges move, so its depth changes by that edge's shift.", "At a charge of −1, it has 3 Ga at 2.60 Å, where Se had 3 Ga at 2.45 Å, and lies 0.5 Å off the site. At a charge of 0, with one unpaired electron and 32% of the atoms' spin on one Sb, it has 3 Ga at 2.59 Å, where Se had 3 Ga at 2.45 Å. At a charge of +1, it has 3 Ga at 2.56 Å, where Se had 3 Ga at 2.45 Å.", "At a charge of 0 the defect can capture an electron from the conduction-band bottom, which frees 1.62 eV. The atoms then move, by 4.1 amu^½ Å in mass-weighted distance, and give 0.31 eV to phonons, so the emission peaks at 1.31 eV. Of that relaxation, 0.07 eV is the correction for the cell's size, mostly for the ions' polarisation beyond it. The motion and its forces are only those within the cell. By the forces that set off that motion, the phonons' mean energy is 19 meV, and so the Huang–Rhys factor is 17. That makes the band 0.18 eV wide at half its height in the cold, and 0.30 eV at 300 K. The two states' parabolas cross 1.4 eV up, which is the classical barrier to capture without light. Any error in HSE06's gap passes into these energies. Stiff modes rule the phonons' mean energy, so the Huang–Rhys factor is a lower bound. In our tests in GaN, this method's emission peaks were 0.15 to 0.9 eV too low.", "The energy at a charge of +1 turns on whether one of its orbitals shifts with a band edge from r²SCAN to HSE06, so neither that nor its levels are settled. Whether a charge more positive than 0 is stable isn't known, since that turns on an energy that this method can't give.", "These numbers aren't settled, and are only for information. With the Fermi level at the valence-band top, the formation energy came out at 1.06 eV at a charge of +1. Counted from the valence-band top, the runs put the level (+1/0) at 0.09 eV.", "With the Fermi level less than 0.46 eV below the conduction-band bottom its energy is below zero, so it would form until it had pushed the Fermi level back.", "The remaining notes are on the crystal's structure and ground state.", "The crystal lies 17 meV per atom above another structure of this formula, a measured one (COD 2105478) in space group P-6m2."]}, "run_times": {"this_property": ["Our DFT code, r²SCAN single point, 2 runs (12 atoms): 20 s (36 k-points) and 36 s (144 k-points) on 4 vCPUs (AMD EPYC).", "Our DFT code, r²SCAN single point with band energies (12 atoms, 36 k-points, bands at 61 k-points): 8 s on 16 vCPUs (AMD EPYC).", "Our DFT code, r²SCAN single point with band energies (12 atoms, 36 k-points, bands at 5 k-points): 16 s on 4 vCPUs (AMD EPYC).", "Our DFT code, HSE06 single point with band energies (12 atoms, 36 k-points, bands at 3 k-points): 1.9 min on 16 vCPUs (Intel Xeon).", "Our DFT code, r²SCAN single point with band energies (12 atoms, 60 k-points, bands at 4 k-points): 12 s on 4 vCPUs (Intel Xeon).", "Our DFT code, r²SCAN DFPT Γ-point phonons, permittivity and Born charges with their ground state (12 atoms, 60 k-points, further k-points of its own for the field's response): 95 s on 16 vCPUs (Intel Xeon).", "pydefect, finite-size charge corrections, 12 runs: 2 s each on 4 vCPUs (Intel Xeon), summing to 24 s.", "Its runs, timed or not, include those on the perfect crystal, and any on an element, but not those behind its hull of competing phases."]}}